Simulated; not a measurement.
{"formula": "Ba3GaSb3", "space_group": "Pnma", "property": "orbital make-up of the electronic states", "method": {"name": "r²SCAN+rVV10, with Löwdin's projections of the states", "program": "our DFT code", "known_error": "In our tests on 61 crystals, our DFT code and VASP agreed within 0.05 eV on a centre and 1 point on a share nine times in ten, but another choice of orbitals often changes a share by 10 to 60% of itself, and typically moves a centre by 0.1 eV, or by 0.3 for an early metal's d and 0.7 for a metal's p."}, "notes": ["Our DFT code projects the states on free atoms' orbitals, made orthogonal by Löwdin's method, and our own script averages over energy, so counts and shares are approximate.", "A shell's centre is the mean energy of the middle 80% of its filled states, over all its element's atoms, and its marks are the means around their 10% and 90% points. Its count includes its share of the bonds, so a formally empty shell has one too.", "Energies are from the valence-band top, and states are counted down to −17 eV. A shell may have gaps between its marks, so its centre is a mean and needn't be a level. Weight in a distant band can pull a mark far out, and the centre too.", "The shares of the highest filled and the lowest empty state are means over any states that are degenerate with them. Those within 0.3 eV can differ, since a flatter band nearby can outweigh that state.", "The rest of the states lies in shells that aren't named, such as most elements' outer s, or in no orbital, as between the atoms. Most metals' empty p shells aren't projected on, so their neighbours' counts and shares take in part of that weight.", "The empty d shell of Ba is projected on for the shares, and not for the counts.", "The d shell of Ba is wide enough to take in part of the neighbours' states, so its weight in the filled states can be too high.", "These states are calculated without spin–orbit coupling, which would split Ba 5p and Sb 5p.", "The remaining notes are on the crystal's structure and ground state.", "Without spin–orbit coupling, a narrow gap in r²SCAN+rVV10 of a compound of Sb, Te, Hg or Tl can be too wide as well as too narrow.", "With spin–orbit coupling a gap in r²SCAN+rVV10 is usually too narrow, so it needn't be nearer the real one than the gap without."], "caution": "The crystal's structure or ground state is in some doubt; see the notes after the results.", "structure": {"cell": {"a": 14.139, "b": 21.175, "c": 7.158}, "sites": [["Ba", "4c", 0.0165, 0.25, 0.176], ["Ba", "4c", 0.2346, 0.25, 0.6995], ["Ba", "8d", 0.0094, 0.0768, 0.7708], ["Ba", "8d", 0.2378, 0.0768, 0.3048], ["Ga", "8d", 0.1264, 0.6634, 0.5153], ["Sb", "4c", 0.2681, 0.25, 0.209], ["Sb", "4c", 0.4809, 0.25, 0.8195], ["Sb", "8d", 0.0126, 0.5897, 0.7304], ["Sb", "8d", 0.241, 0.5898, 0.3014]], "relaxed_in": "r²SCAN+rVV10", "starting_structure": "a calculated one from the Materials Project"}, "values": {"filled_shells": {"Ba 5p": {"electrons_per_atom": 6.0, "centre_eV": -13.5, "lower_mark_eV": -13.7, "upper_mark_eV": -13.2}, "Ga 4s": {"electrons_per_atom": 1.2, "centre_eV": -6.71, "lower_mark_eV": -10.1, "upper_mark_eV": -4.8}, "Ga 4p": {"electrons_per_atom": 2.2, "centre_eV": null, "lower_mark_eV": null, "upper_mark_eV": -1.6}, "Sb 5s": {"electrons_per_atom": 1.7, "centre_eV": -8.34, "lower_mark_eV": -9.6, "upper_mark_eV": -5.8}, "Sb 5p": {"electrons_per_atom": 4.5, "centre_eV": -1.36, "lower_mark_eV": -3.7, "upper_mark_eV": -0.4}}, "shares_within_0.3_eV_of_the_valence_band_top_percent": {"Sb 5p": 82, "Ba 5d": 13, "Ga 4p": 1, "the rest": 4}, "shares_within_0.3_eV_of_the_conduction_band_bottom_percent": {"Ba 5d": 50, "Sb 5p": 28, "Ga 4s": 10, "Ga 4p": 3, "Sb 5s": 1, "the rest": 8}, "shares_of_the_highest_filled_state_percent": {"Sb 5p": 91, "Ba 5d": 4, "Sb 5s": 1, "Ga 4p": 1, "the rest": 4}, "shares_of_the_lowest_empty_state_percent": {"Ba 5d": 51, "Sb 5p": 28, "Ga 4s": 7, "Ga 4p": 4, "the rest": 10}}, "ground_state": {"method": "r²SCAN+rVV10", "program": "our DFT code", "energy_above_hull_meV_per_atom": 0, "magnetic_order": "none"}, "notes_on_the_results": {"notes": ["Part of Ga 4p lies far down, among the s bands, which pull its lower mark down to −9.8 eV, and can pull its centre too, which comes out at −4.05 eV, so neither is given as a value.", "The highest energy at which Ba 5p holds most of the states is −13.34 eV, and the next band begins 3.25 eV above that.", "The remaining notes are on the crystal's structure and ground state.", "The ground state's band edges weren't searched for again with spin–orbit coupling, so its gap with that may be too wide."]}, "run_times": {"this_property": ["Our DFT code, r²SCAN+rVV10 single point with density of states, 2 runs (56 atoms, 36 k-points, 96-point k-mesh for the density of states): 11 to 12 min each on 16 vCPUs (AMD EPYC).", "Of these, the runs added for the analysis of the shells (methods run: r²SCAN+rVV10) used 3.0 vCPU-hours.", "Of these, the runs added for the analysis of the band edges (methods run: r²SCAN+rVV10) used 3.2 vCPU-hours.", "A calculation may also rest on runs that weren't added for it."]}}